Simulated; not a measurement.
{"material": "amorphous Be₀.₉Si₀.₁O₁.₁ on 4H-SiC", "family": "amorphous insulators on GaN and silicon carbide", "design": {"channel": "4H-SiC", "host": "Be", "guest": "Si", "share": 0.1, "nitrogen": 0}, "what": "one cell of amorphous Be₀.₉Si₀.₁O₁.₁", "formula": "Be62O76Si7", "method": "Quenched from the melt with the learned potential PET-MAD, which also gave the vibrations, and relaxed with its cell in r²SCAN (our DFT code). The gap with vibrations is from one snapshot, so its difference from the gap at rest is noisy. A gap is at Γ. It passes over one filled level for every 20 anions, and up to as many empty ones that are spread over fewer than ten atoms. The optical permittivity is from r²SCAN in VASP.", "check_against_measurements": {"summary": "Barriers for holes were compared with 18 photoemission values from three groups, mostly of simple oxides on GaN. A change of insulator within one group's values was 0.63 eV off, against 1.03 eV for predicting no change, but among the metal oxides alone it was hardly better than predicting no change. Barriers for electrons failed the same check (1.6 eV off, no better than no change), and oxynitrides, the interface's own dipole and the other properties are unchecked.", "properties": {"barrier for holes": {"bar": "missed, with an error in a change of 0.63 eV, where 0.5 was allowed and predicting no change gives 1.03", "least_change_taken_as_resolved": "0.65 eV"}}, "failed": {"barrier for electrons": "an error in a change of 1.63 eV, against a bar of 0.50 and 1.60 for predicting no change"}}, "known_limit": "Against 12 measured cases on GaN and SiC, ten of this method's conduction edges were within about 0.8 eV, as often high as low. MgO's was about 3 eV too low, and that of an oxide of Al and Ti 1.5 eV too high. So a change in the barrier for electrons between insulators was no better than predicting none.", "caveats": ["By our own rule, a cell is partly crystallised if its cations' strongest Bragg peak is over half a perfect crystal's. Glassy ones have 0.15 to 0.4 of it, and some lie between.", "The hybrid's gaps of these glasses can miss those of real films by about 2 eV either way. Silica's is 9.9 eV against a measured 8.9 (Afanas'ev and Stesmans, 2000), and MgO's barriers on GaN are 2.3 eV for holes and 0.1 for electrons, against a measured 1.2 and 2.8 (Supardan and colleagues, 2019)."], "quench_ps": 14.7, "partly_crystallised": false, "density_g_cm3": 2.28, "optical_permittivity_zz": 2.5, "gap_ev": {"r2scan": 5.384, "hse06": 6.49, "dielectric_dependent_pbe0": 8.738, "dielectric_dependent_pbe0_with_vibrations": 8.159}, "cations": {"Be": {"anions_around": 3.484, "median_bond_angstrom": 1.597}, "Si": {"anions_around": 4.0, "median_bond_angstrom": 1.633}}, "largest_force_left_ev_angstrom": 0.03, "structure_from_learned_potential": {"lattice_angstrom": [[11.26, 0.0, 0.0], [0.0, 11.26, 0.0], [0.0, 0.0, 11.26]], "sites_fractional": [["O", 0.2066, 0.2816, 0.4089], ["O", 0.0337, 0.7417, 0.1696], ["Be", 0.4791, 0.2822, 0.4397], ["O", 0.737, 0.5447, 0.4191], ["O", 0.1705, 0.1089, 0.1564], ["O", 0.9476, 0.14, 0.086], ["Be", 0.0261, 0.7658, 0.4935], ["Be", 0.4217, 0.912, 0.4931], ["Be", 0.6856, 0.1837, 0.3234], ["Be", 0.6876, 0.0403, 0.9788], ["Be", 0.4583, 0.4541, 0.6041], ["O", 0.7038, 0.5148, 0.9937], ["O", 0.7501, 0.2702, 0.017], ["O", 0.5612, 0.3681, 0.1332], ["Si", 0.4086, 0.2346, 0.6732], ["Be", 0.0269, 0.1038, 0.2028], ["O", 0.3543, 0.6595, 0.8779], ["O", 0.3975, 0.3979, 0.4884], ["Be", 0.64, 0.8124, 0.7847], ["Be", 0.1046, 0.5582, 0.51], ["O", 0.8696, 0.0263, 0.6421], ["O", 0.7217, 0.8901, 0.6935], ["O", 0.7876, 0.4489, 0.1791], ["Be", 0.7718, 0.7101, 0.2416], ["Be", 0.6592, 0.2871, 0.6889], ["O", 0.5296, 0.6703, 0.034], ["O", 0.8139, 0.6824, 0.1194], ["O", 0.1403, 0.6924, 0.5374], ["O", 0.582, 0.7423, 0.6652], ["Be", 0.4673, 0.1385, 0.2636], ["Be", 0.9369, 0.4228, 0.5009], ["O", 0.6186, 0.3003, 0.3798], ["Be", 0.8515, 0.9022, 0.8968], ["O", 0.2779, 0.2887, 0.6495], ["O", 0.7991, 0.2266, 0.2442], ["O", 0.6688, 0.1278, 0.6582], ["Be", 0.6345, 0.8514, 0.5884], ["O", 0.1308, 0.5278, 0.1175], ["O", 0.5118, 0.8699, 0.8216], ["Si", 0.0177, 0.7265, 0.8318], ["O", 0.1515, 0.7678, 0.8146], ["Be", 0.4196, 0.2225, 0.906], ["Si", 0.2278, 0.2064, 0.0688], ["O", 0.3661, 0.5066, 0.0742], ["Be", 0.7392, 0.303, 0.4609], ["Be", 0.871, 0.6513, 0.6553], ["O", 0.288, 0.4695, 0.2975], ["O", 0.5584, 0.5384, 0.5772], ["Si", 0.0679, 0.8574, 0.2427], ["O", 0.3549, 0.7274, 0.6601], ["O", 0.2391, 0.7179, 0.0431], ["Be", 0.1859, 0.9317, 0.4274], ["Be", 0.6145, 0.6077, 0.6833], ["Be", 0.139, 0.1692, 0.3817], ["O", 0.285, 0.8715, 0.5039], ["Be", 0.7505, 0.0247, 0.7347], ["O", 0.356, 0.1625, 0.0189], ["O", 0.421, 0.2603, 0.308], ["Be", 0.8623, 0.5962, 0.3988], ["Be", 0.6331, 0.0115, 0.1637], ["O", 0.1282, 0.4283, 0.7895], ["O", 0.4516, 0.3552, 0.9186], ["O", 0.0138, 0.1657, 0.3284], ["O", 0.4711, 0.8575, 0.3793], ["O", 0.716, 0.3631, 0.5789], ["Be", 0.4656, 0.4068, 0.0458], ["O", 0.0735, 0.8518, 0.3932], ["Be", 0.8102, 0.7911, 0.4567], ["Be", 0.2453, 0.7343, 0.9042], ["O", 0.8569, 0.7251, 0.348], ["Be", 0.8236, 0.3615, 0.2695], ["Be", 0.11, 0.6584, 0.0758], ["Be", 0.6259, 0.5735, 0.3436], ["Be", 0.8883, 0.2051, 0.3609], ["O", 0.9785, 0.5493, 0.456], ["O", 0.4176, 0.1525, 0.7884], ["O", 0.3642, 0.914, 0.0174], ["Be", 0.3652, 0.621, 0.7534], ["O", 0.779, 0.1589, 0.4472], ["O", 0.247, 0.322, 0.1552], ["Si", 0.2518, 0.4723, 0.1573], ["Be", 0.0242, 0.4819, 0.7169], ["Be", 0.6123, 0.8287, 0.3425], ["O", 0.5957, 0.1009, 0.2647], ["Be", 0.3934, 0.5067, 0.3863], ["Be", 0.2977, 0.8257, 0.1085], ["Be", 0.0772, 0.3389, 0.873], ["O", 0.8976, 0.8805, 0.0199], ["Be", 0.7873, 0.1036, 0.5701], ["O", 0.9013, 0.7737, 0.5665], ["Be", 0.4782, 0.435, 0.806], ["O", 0.5147, 0.5026, 0.3209], ["Be", 0.4693, 0.8184, 0.702], ["Be", 0.4777, 0.9194, 0.9389], ["Be", 0.804, 0.4151, 0.6822], ["Be", 0.8064, 0.1816, 0.1101], ["Be", 0.6912, 0.383, 0.0788], ["O", 0.4063, 0.7696, 0.1998], ["O", 0.9813, 0.6185, 0.7345], ["O", 0.365, 0.4902, 0.7161], ["Be", 0.8658, 0.8876, 0.6691], ["O", 0.9377, 0.4105, 0.6373], ["Be", 0.5492, 0.0747, 0.6076], ["O", 0.9225, 0.8335, 0.7942], ["O", 0.7005, 0.7314, 0.8797], ["O", 0.002, 0.6758, 0.9663], ["O", 0.2078, 0.8881, 0.2114], ["O", 0.392, 0.0299, 0.213], ["O", 0.349, 0.6576, 0.4282], ["Be", 0.8898, 0.989, 0.1011], ["Be", 0.4128, 0.0363, 0.0647], ["Be", 0.4592, 0.9042, 0.2405], ["O", 0.7666, 0.0122, 0.8726], ["Be", 0.3812, 0.6347, 0.0103], ["Be", 0.8095, 0.3056, 0.8984], ["Si", 0.2813, 0.7282, 0.5375], ["O", 0.5622, 0.5544, 0.8163], ["Be", 0.9248, 0.7504, 0.0648], ["Be", 0.4013, 0.7426, 0.3333], ["O", 0.4633, 0.1731, 0.5501], ["O", 0.7547, 0.0433, 0.1035], ["O", 0.7469, 0.3373, 0.784], ["Be", 0.2907, 0.3211, 0.3073], ["O", 0.1796, 0.4653, 0.567], ["Be", 0.6865, 0.5024, 0.5438], ["O", 0.5143, 0.3381, 0.6948], ["O", 0.9798, 0.9669, 0.2133], ["O", 0.7613, 0.5707, 0.657], ["O", 0.6891, 0.8467, 0.4579], ["O", 0.9481, 0.3042, 0.9006], ["O", 0.8715, 0.3496, 0.402], ["Be", 0.998, 0.216, 0.9889], ["O", 0.2119, 0.0503, 0.376], ["Be", 0.2348, 0.4237, 0.6961], ["O", 0.6327, 0.6957, 0.2741], ["Be", 0.7879, 0.5536, 0.0951], ["Si", 0.6268, 0.6213, 0.9312], ["O", 0.5071, 0.9413, 0.5936], ["O", 0.5941, 0.8834, 0.2011], ["O", 0.5523, 0.0229, 0.0131], ["O", 0.1368, 0.2419, 0.964], ["Be", 0.5476, 0.7417, 0.1576], ["Be", 0.5414, 0.3728, 0.2709], ["Be", 0.2547, 0.353, 0.5172], ["Be", 0.2487, 0.0229, 0.2415]]}, "structure_after_r2scan": {"lattice_angstrom": [[11.082, 0.146, 0.003], [0.146, 11.47, 0.143], [0.003, 0.143, 11.298]], "sites_fractional": [["O", 0.205, 0.2786, 0.4122], ["O", 0.0367, 0.7484, 0.1721], ["Be", 0.4778, 0.2841, 0.4376], ["O", 0.7359, 0.546, 0.4185], ["O", 0.1763, 0.1082, 0.1589], ["O", 0.9509, 0.1404, 0.0842], ["Be", 0.0242, 0.7683, 0.4941], ["Be", 0.4202, 0.9143, 0.4897], ["Be", 0.6907, 0.195, 0.328], ["Be", 0.682, 0.0346, 0.9809], ["Be", 0.4571, 0.452, 0.6024], ["O", 0.716, 0.5171, 0.9912], ["O", 0.7555, 0.2795, 0.0188], ["O", 0.5673, 0.3755, 0.1335], ["Si", 0.4104, 0.2357, 0.6747], ["Be", 0.031, 0.1038, 0.2032], ["O", 0.3482, 0.6498, 0.875], ["O", 0.3971, 0.3991, 0.4859], ["Be", 0.6302, 0.8112, 0.7836], ["Be", 0.1042, 0.5585, 0.5056], ["O", 0.8674, 0.0183, 0.6405], ["O", 0.7114, 0.8915, 0.6965], ["O", 0.7944, 0.4547, 0.1802], ["Be", 0.7676, 0.7175, 0.2377], ["Be", 0.6607, 0.2882, 0.6871], ["O", 0.524, 0.6507, 0.032], ["O", 0.8148, 0.6865, 0.1185], ["O", 0.1361, 0.6897, 0.5352], ["O", 0.5739, 0.7417, 0.665], ["Be", 0.4698, 0.138, 0.2664], ["Be", 0.941, 0.4243, 0.5003], ["O", 0.6212, 0.3094, 0.3788], ["Be", 0.8553, 0.9092, 0.8965], ["O", 0.2765, 0.2886, 0.6494], ["O", 0.8046, 0.2329, 0.2445], ["O", 0.6704, 0.1307, 0.6562], ["Be", 0.6238, 0.8572, 0.5895], ["O", 0.1253, 0.5332, 0.1216], ["O", 0.4927, 0.8595, 0.819], ["Si", 0.0141, 0.7258, 0.8328], ["O", 0.149, 0.766, 0.8127], ["Be", 0.4263, 0.2218, 0.9094], ["Si", 0.2309, 0.208, 0.0733], ["O", 0.36, 0.4982, 0.0719], ["Be", 0.7439, 0.3096, 0.4612], ["Be", 0.8672, 0.6496, 0.6559], ["O", 0.2849, 0.4651, 0.2969], ["O", 0.5532, 0.5397, 0.5759], ["Si", 0.0709, 0.8603, 0.2442], ["O", 0.3454, 0.7101, 0.6597], ["O", 0.2438, 0.7182, 0.0438], ["Be", 0.1859, 0.932, 0.4312], ["Be", 0.6101, 0.6072, 0.6804], ["Be", 0.1451, 0.1652, 0.3839], ["O", 0.2836, 0.8668, 0.5093], ["Be", 0.7447, 0.0232, 0.7346], ["O", 0.3626, 0.1675, 0.0253], ["O", 0.4187, 0.2561, 0.3095], ["Be", 0.8613, 0.5972, 0.3942], ["Be", 0.6598, 0.0178, 0.1987], ["O", 0.1282, 0.4287, 0.7905], ["O", 0.4581, 0.352, 0.92], ["O", 0.0191, 0.162, 0.3281], ["O", 0.4655, 0.853, 0.3777], ["O", 0.7173, 0.3668, 0.5776], ["Be", 0.4668, 0.4035, 0.0449], ["O", 0.0728, 0.8553, 0.3947], ["Be", 0.8074, 0.7862, 0.4581], ["Be", 0.2429, 0.7323, 0.904], ["O", 0.8529, 0.7264, 0.3467], ["Be", 0.8328, 0.3647, 0.2686], ["Be", 0.1105, 0.6632, 0.0795], ["Be", 0.6246, 0.5751, 0.3424], ["Be", 0.8947, 0.2079, 0.3627], ["O", 0.9786, 0.5478, 0.4509], ["O", 0.4191, 0.1567, 0.7923], ["O", 0.3566, 0.9204, 0.0163], ["Be", 0.3466, 0.6061, 0.7536], ["O", 0.7841, 0.1656, 0.4498], ["O", 0.2386, 0.3215, 0.1583], ["Si", 0.2458, 0.4683, 0.1581], ["Be", 0.0205, 0.484, 0.7211], ["Be", 0.6113, 0.8277, 0.348], ["O", 0.6034, 0.1104, 0.2772], ["Be", 0.3902, 0.5047, 0.3829], ["Be", 0.3009, 0.8279, 0.1054], ["Be", 0.0802, 0.3357, 0.8713], ["O", 0.9003, 0.8873, 0.0207], ["Be", 0.7893, 0.1044, 0.571], ["O", 0.8984, 0.7704, 0.5679], ["Be", 0.4814, 0.4298, 0.8054], ["O", 0.5127, 0.5077, 0.3157], ["Be", 0.453, 0.7834, 0.7199], ["Be", 0.4656, 0.925, 0.929], ["Be", 0.8029, 0.4161, 0.6814], ["Be", 0.8084, 0.1876, 0.1102], ["Be", 0.6997, 0.3911, 0.0792], ["O", 0.416, 0.7715, 0.1943], ["O", 0.9765, 0.6187, 0.7412], ["O", 0.3616, 0.4817, 0.7169], ["Be", 0.8577, 0.884, 0.6698], ["O", 0.9384, 0.4165, 0.6378], ["Be", 0.5531, 0.0809, 0.5954], ["O", 0.9173, 0.8331, 0.7955], ["O", 0.6915, 0.7274, 0.8769], ["O", 0.0024, 0.6817, 0.9702], ["O", 0.2137, 0.8874, 0.2148], ["O", 0.4027, 0.0283, 0.212], ["O", 0.3434, 0.659, 0.4212], ["Be", 0.8937, 0.9952, 0.0987], ["Be", 0.4173, 0.0357, 0.0623], ["Be", 0.474, 0.9047, 0.2382], ["O", 0.7645, 0.0136, 0.8726], ["Be", 0.3745, 0.6249, 0.0077], ["Be", 0.8101, 0.3081, 0.8969], ["Si", 0.2784, 0.7244, 0.5337], ["O", 0.5629, 0.5484, 0.8146], ["Be", 0.9249, 0.7574, 0.0667], ["Be", 0.3975, 0.7468, 0.3295], ["O", 0.4641, 0.1815, 0.5495], ["O", 0.754, 0.0518, 0.1042], ["O", 0.7456, 0.3378, 0.7825], ["Be", 0.2887, 0.3186, 0.3098], ["O", 0.179, 0.4647, 0.5644], ["Be", 0.6847, 0.5047, 0.5428], ["O", 0.5158, 0.3371, 0.6936], ["O", 0.9819, 0.9703, 0.2125], ["O", 0.7578, 0.5707, 0.6554], ["O", 0.6842, 0.8378, 0.4636], ["O", 0.9502, 0.3001, 0.8939], ["O", 0.8782, 0.3506, 0.4023], ["Be", 0.0014, 0.2139, 0.985], ["O", 0.2206, 0.0466, 0.378], ["Be", 0.2322, 0.419, 0.6941], ["O", 0.6288, 0.6926, 0.2681], ["Be", 0.7963, 0.5588, 0.0946], ["Si", 0.6263, 0.6142, 0.9267], ["O", 0.5135, 0.9568, 0.5738], ["O", 0.6155, 0.8972, 0.2237], ["O", 0.545, 0.0202, 0.993], ["O", 0.1411, 0.242, 0.9652], ["Be", 0.5358, 0.7036, 0.1573], ["Be", 0.5505, 0.3831, 0.2692], ["Be", 0.2521, 0.3518, 0.5166], ["Be", 0.2571, 0.0197, 0.2428]]}, "run_times": ["r²SCAN and HSE06 on the channel's crystal in our DFT code (8 atoms): 8 s on 16 vCPUs (Intel Xeon).", "melt, quench and vibrations of the glass with PET-MAD, 6 runs (145 atoms): 2,583 to 5,007 s each on 4 vCPUs (AMD EPYC).", "r²SCAN relaxation of the glass in our DFT code, 6 runs (145 atoms): 66 to 202 s each on 16 vCPUs (AMD EPYC).", "levels of the glass in our DFT code, once with HSE06 and twice with dielectric-dependent PBE0, 6 runs (145 atoms): 202 to 421 s each on 16 vCPUs (AMD EPYC, Intel Xeon).", "melt and quench of the insulator on the channel with PET-MAD, 10 runs (316 atoms): 1,033 to 3,113 s each on 16 vCPUs (AMD EPYC, Intel Xeon).", "r²SCAN relaxation of the stack in our DFT code, 10 runs (412 atoms): 125 to 394 s each on 16 vCPUs (AMD EPYC, Intel Xeon)."]}